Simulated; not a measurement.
{"formula": "GeSi15", "space_group": "P-1", "property": "orbital make-up of the electronic states", "method": {"name": "r²SCAN, with Löwdin's projections of the states", "program": "our DFT code", "known_error": "In our tests on 61 crystals, our DFT code and VASP agreed within 0.05 eV on a centre and 1 point on a share nine times in ten, but another choice of orbitals often changes a share by 10 to 60% of itself, and typically moves a centre by 0.1 eV, or by 0.3 for an early metal's d and 0.7 for a metal's p."}, "notes": ["Our DFT code projects the states on free atoms' orbitals, made orthogonal by Löwdin's method, and our own script averages over energy, so counts and shares are approximate.", "A shell's centre is the mean energy of the middle 80% of its filled states, over all its element's atoms, and its marks are the means around their 10% and 90% points. Its count includes its share of the bonds, so a formally empty shell has one too.", "Energies are from the valence-band top, and states are counted down to −17 eV. A shell may have gaps between its marks, so its centre is a mean and needn't be a level. Weight in a distant band can pull a mark far out, and the centre too.", "The shares of the highest filled and the lowest empty state are means over any states that are degenerate with them. Those within 0.3 eV can differ, since a flatter band nearby can outweigh that state."], "caution": "Some of these results are doubtful; see the notes after them.", "structure": {"cell": {"a": 8.628, "b": 9.451, "c": 9.451, "alpha": 70.53, "beta": 68.59, "gamma": 68.58}, "sites": [["Ge", "2i", 0.1288, 0.4033, 0.0324], ["Si", "2i", 0.1255, 0.1518, 0.0313], ["Si", "2i", 0.1255, 0.4058, 0.2857], ["Si", "2i", 0.1242, 0.657, 0.2814], ["Si", "2i", 0.1247, 0.9062, 0.5314], ["Si", "2i", 0.1262, 0.1561, 0.7804], ["Si", "2i", 0.1254, 0.6566, 0.5306], ["Si", "2i", 0.1254, 0.9069, 0.7806], ["Si", "2i", 0.3741, 0.7181, 0.094], ["Si", "2i", 0.3739, 0.9688, 0.3436], ["Si", "2i", 0.3753, 0.4688, 0.5934], ["Si", "2i", 0.3755, 0.7197, 0.8431], ["Si", "2i", 0.3754, 0.2176, 0.3454], ["Si", "2i", 0.3764, 0.2183, 0.5944], ["Si", "2i", 0.3756, 0.9673, 0.0938], ["Si", "2i", 0.3791, 0.47, 0.841]], "relaxed_in": "r²SCAN", "starting_structure": "a calculated one from the Open Quantum Materials Database"}, "values": {"filled_shells": {"Ge 4s": {"electrons_per_atom": 1.3, "centre_eV": -9.22, "lower_mark_eV": -11.8, "upper_mark_eV": -5.0}, "Ge 4p": {"electrons_per_atom": 2.8, "centre_eV": -3.49, "lower_mark_eV": -8.7, "upper_mark_eV": -1.1}, "Si 3p": {"electrons_per_atom": 2.8, "centre_eV": -3.69, "lower_mark_eV": -8.5, "upper_mark_eV": -1.3}}, "shares_within_0.3_eV_of_the_valence_band_top_percent": {"Si 3p": 88, "Ge 4p": 8, "the rest": 4}, "shares_within_0.3_eV_of_the_conduction_band_bottom_percent": {"Si 3p": 52, "Ge 4p": 3, "Ge 4s": 3, "the rest": 42}, "shares_of_the_highest_filled_state_percent": {"Si 3p": 88, "Ge 4p": 8, "the rest": 4}, "shares_of_the_lowest_empty_state_percent": {"Si 3p": 52, "Ge 4p": 3, "Ge 4s": 2, "the rest": 42}}, "ground_state": {"method": "r²SCAN", "program": "our DFT code", "energy_above_hull_meV_per_atom": 2, "magnetic_order": "none"}, "notes_on_the_results": {"notes": ["The rest of the states lies in shells that aren't named, such as most elements' outer s, or in no orbital, as between the atoms. At the conduction-band bottom it is so large that the named shells are a poor description.", "The remaining notes are on the crystal's structure and ground state.", "At its size, the gap in r²SCAN is typically 20 to 40% too narrow, by our tests, and can be under half the real one."]}, "run_times": {"this_property": ["Our DFT code, r²SCAN single point with density of states (32 atoms, 4×4×4 k-mesh, 7×7×7 k-mesh for the density of states): 98 s on 16 vCPUs (AMD EPYC)."]}}